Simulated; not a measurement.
{"material": "amorphous Zn₆₂In₃₈ oxide", "nominal_atomic_percent": {"In": 17.35, "O": 54.34, "Zn": 28.31}, "how_its_cells_were_made": "The learned potential PET-MAD-S 1.6 cooled 6 melts of about 102 atoms (starting temperature 2900 to 3400 K) at 63 to 590 K/ps, with its pressure corrected to DFT's, to 45% of their starting temperature, and then to 300 K in a few ps. VASP, in r²SCAN+rVV10 without spin, then relaxed each glass's atoms and volume at 0 K. Springs kept the hot anions from pairing. So fast a quench leaves more disorder than a real glass has, and the composition may really crystallise or unmix.", "cell": "Number 5 of 6. One cell's values scatter about the glass's.", "atoms_in_the_cell": {"In": 16, "O": 52, "Zn": 28}, "structure": {"method": "A learned potential's quench, last relaxed in r²SCAN+rVV10 by our DFT code.", "cubic_cell_side_angstrom": 10.749, "positions_angstrom": {"In": [[3.11, 7.49, 5.45], [0.15, 5.7, 5.81], [0.47, 7.92, 8.3], [10.06, 3.31, 3.58], [8.3, 8.29, 6.44], [1.36, 0.79, 9.14], [5.06, 2.5, 6.32], [10.68, 8.66, 4.15], [7.29, 4.83, 0.73], [8.61, 0.17, 8.19], [10.25, 6.0, 0.79], [7.87, 0.42, 4.93], [0.28, 3.98, 8.54], [3.26, 8.79, 9.57], [8.43, 6.12, 3.68], [9.62, 1.9, 0.53]], "O": [[5.53, 3.73, 10.2], [1.19, 7.52, 6.25], [1.55, 4.47, 6.8], [5.66, 0.86, 5.19], [10.08, 0.74, 9.64], [9.23, 8.86, 8.26], [9.06, 4.8, 2.17], [0.63, 1.89, 4.65], [9.19, 4.53, 5.15], [8.63, 3.69, 8.41], [1.88, 8.07, 3.67], [7.8, 2.86, 0.55], [5.27, 1.64, 2.05], [4.94, 10.25, 10.69], [1.54, 6.37, 1.1], [6.4, 3.96, 6.46], [4.63, 7.1, 10.12], [7.63, 9.45, 3.79], [0.81, 2.01, 7.54], [3.04, 3.92, 1.85], [8.72, 1.52, 6.58], [10.51, 7.87, 10.42], [9.55, 7.51, 2.43], [9.85, 9.99, 5.55], [8.37, 6.12, 10.33], [3.49, 5.86, 4.11], [8.28, 2.12, 3.78], [2.48, 9.39, 0.67], [6.56, 6.67, 4.4], [4.21, 1.71, 8.02], [6.97, 0.9, 9.23], [3.49, 2.67, 4.95], [2.25, 7.03, 8.94], [2.94, 0.26, 2.86], [4.32, 6.39, 6.89], [0.89, 4.83, 3.92], [2.58, 1.72, 10.54], [5.95, 4.78, 2.21], [7.39, 8.81, 0.49], [7.12, 6.8, 7.47], [7.19, 9.97, 6.71], [0.31, 2.26, 1.96], [2.54, 4.36, 9.39], [10.74, 9.96, 2.47], [4.83, 8.02, 2.34], [9.47, 7.21, 5.17], [4.75, 9.22, 8.07], [10.25, 5.94, 7.92], [8.3, 0.43, 1.4], [10.72, 3.91, 10.59], [1.7, 9.69, 8.44], [4.42, 8.98, 4.94]], "Zn": [[5.26, 9.94, 6.32], [6.0, 5.77, 6.04], [6.82, 10.74, 0.28], [1.84, 2.72, 5.99], [5.42, 7.32, 8.31], [2.87, 5.97, 10.53], [8.63, 8.12, 10.03], [1.89, 6.24, 2.92], [2.88, 5.52, 7.81], [1.06, 0.77, 3.02], [5.97, 8.6, 3.84], [10.57, 0.93, 6.12], [5.16, 0.24, 8.84], [8.36, 5.62, 8.4], [4.8, 3.41, 1.34], [0.69, 8.85, 1.02], [3.61, 0.51, 0.99], [5.58, 8.24, 0.6], [4.36, 1.18, 3.75], [3.87, 2.99, 9.46], [7.12, 2.86, 9.39], [8.28, 3.41, 6.46], [1.62, 3.3, 0.77], [2.79, 4.02, 3.76], [7.17, 1.89, 2.26], [8.66, 9.36, 2.09], [5.04, 6.17, 3.05], [3.17, 9.06, 2.59]]}}, "density": {"method": "The volume that VASP's r²SCAN+rVV10 gave after the learned potential's quench.", "known_error": "It was 4% from the measured density (root mean square) in 45 oxide glasses and dense films.", "g_per_cm3": 6.02}, "thermal_conductivity": {"method": "Calculated by the harmonic theory of Allen and Feldman, in r²SCAN+rVV10 without spin, by our plane-wave PAW DFT code. That relaxed the cell's atoms again at its volume, to 0.003 eV/Å, and found its force constants by perturbation theory, at 500 eV and Γ. They were interpolated to 4×4×4 wavevectors, with the long-ranged forces of the Born charges. A mode's diffusivity sums its couplings to the others by the heat flux, and we gave that sum's delta function a Gaussian's standard deviation of 0.96 meV, which is four spacings of the lower half of the modes. The modes have Bose–Einstein statistics, and the structure is frozen at every temperature. Anharmonicity, the long free paths of sound waves, any electrons' heat and a film's interfaces are left out.", "known_error": "It usually reads low, and it failed its check on films. For about 55 bulk oxide glasses at room temperature, it gave a median 0.8 of the measured value, and 0.65 to 1.1 for eight in ten. About a quarter of those were measured as diffusivities, which we multiplied by our own heat capacities. For 19 oxide and nitride films the median was 0.8 too, but that range was 0.5 to 1.6, and it predicted the changes between one laboratory's films no better than assuming none. In–Zn and In–Ga–Zn oxides read 0.45 to 0.75, and no oxide of Hf or Zr could be checked. Other temperatures are nearly unchecked, and the cold values can be much lower still, as Si₃N₄'s was at 100 K.", "at_300_k_w_per_m_k": 0.722, "along_x_y_and_z_at_300_k_w_per_m_k": [0.748, 0.709, 0.707], "by_temperature_w_per_m_k": {"100 K": 0.436, "150 K": 0.553, "200 K": 0.632, "250 K": 0.685, "300 K": 0.722, "400 K": 0.765, "500 K": 0.788, "600 K": 0.801}}, "dielectric_response": {"method": "Perturbation theory in r²SCAN+rVV10 by our DFT code, on a shifted 2×2×2 mesh, with the ions' part from the harmonic modes at Γ. One soft mode can dominate that part in a cell.", "known_error": "These weren't themselves checked against measurements. In 356 oxide cells both constants were a median 2% above those of a method in VASP, whose static constant erred by about 25% against measured oxides. That one was 1.6 to 1.8 times too high for five of nine films with much La or Zr, and only 0.4 to 0.6 of the four highest measured constants, those of Nb₂O₅, SrTa₂O₆, LaLuO₃ and a bismuth borate.", "electronic_dielectric_constant": 4.48, "static_dielectric_constant": 22.3, "mean_born_charges_e": {"In": 3.16, "O": -2.1, "Zn": 2.1}}, "notes_on_the_results": {"remarks": ["1 of the 6 melts showed Bragg peaks at first, and ended amorphous only when cooled again, faster."]}, "run_times": ["r²SCAN+rVV10 relaxation, perturbation theory with a field and Allen–Feldman sums in our DFT code (96 atoms): 607 s on 16 vCPUs (AMD EPYC)."]}